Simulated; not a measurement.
{"formula": "TlErMgBr6", "space_group": "P-31c", "property": "orbital make-up of the electronic states", "method": {"name": "r²SCAN+rVV10, with Löwdin's projections of the states", "program": "our DFT code", "known_error": "In our tests on 61 crystals, our DFT code and VASP agreed within 0.05 eV on a centre and 1 point on a share nine times in ten, but another choice of orbitals often changes a share by 10 to 60% of itself, and typically moves a centre by 0.1 eV, or by 0.3 for an early metal's d and 0.7 for a metal's p."}, "notes": ["Our DFT code projects the states on free atoms' orbitals, made orthogonal by Löwdin's method, and our own script averages over energy, so counts and shares are approximate.", "A shell's centre is the mean energy of the middle 80% of its filled states, over all its element's atoms, and its marks are the means around their 10% and 90% points. Its count includes its share of the bonds, so a formally empty shell has one too.", "Energies are from the valence-band top, and states are counted down to −17 eV. A shell may have gaps between its marks, so its centre is a mean and needn't be a level. Weight in a distant band can pull a mark far out, and the centre too.", "The shares of the highest filled and the lowest empty state are means over any states that are degenerate with them. Those within 0.3 eV can differ, since a flatter band nearby can outweigh that state.", "The rest of the states lies in shells that aren't named, such as most elements' outer s, or in no orbital, as between the atoms. Most metals' empty p shells aren't projected on, so their neighbours' counts and shares take in part of that weight.", "The d shell of Er is wide enough to take in part of the neighbours' states, so its weight in the filled states can be too high.", "These states are calculated without spin–orbit coupling, which would split Br 4p and Tl 6p.", "The remaining notes are on the crystal's structure and ground state.", "Er is calculated as trivalent, with its 4f electrons held in the core, so their moment and levels are left out. Its PAW file is pslibrary's, regenerated with an added f projector that was set by agreement with VASP.", "The gap in r²SCAN+rVV10 is usually too narrow, but the 4f levels that are left out, above all Pr's and Tb's, can really lie inside a wide gap, and make the real one narrower still.", "With spin–orbit coupling a gap in r²SCAN+rVV10 is usually too narrow, so it needn't be nearer the real one than the gap without.", "The ground state's values with spin–orbit coupling are our DFT code's without it, plus the changes that VASP finds in r²SCAN, since our DFT code can't add it with our PAW files that hold 4f electrons in the core."], "caution": "The crystal's structure or ground state is in some doubt; see the notes after the results.", "values": {"filled_shells": {"Tl 6s": {"electrons_per_atom": 2.0, "centre_eV": -3.26, "lower_mark_eV": -4.6, "upper_mark_eV": -0.3}, "Tl 6p": {"electrons_per_atom": 0.8, "centre_eV": null, "lower_mark_eV": null, "upper_mark_eV": -1.4}, "Er 5d": {"electrons_per_atom": 1.7, "centre_eV": null, "lower_mark_eV": null, "upper_mark_eV": -1.3}, "Br 4p": {"electrons_per_atom": 5.5, "centre_eV": -1.87, "lower_mark_eV": -3.3, "upper_mark_eV": -0.9}}, "shares_within_0.3_eV_of_the_valence_band_top_percent": {"Br 4p": 70, "Tl 6s": 27, "Er 5d": 2, "the rest": 2}, "shares_within_0.3_eV_of_the_conduction_band_bottom_percent": {"Er 5d": 64, "Tl 6p": 17, "Br 4p": 5, "the rest": 14}, "shares_of_the_highest_filled_state_percent": {"Br 4p": 70, "Tl 6s": 28, "the rest": 2}, "shares_of_the_lowest_empty_state_percent": {"Er 5d": 51, "Tl 6p": 16, "the rest": 32}}, "structure": {"cell": {"a": 7.044, "c": 13.965}, "sites": [["Tl", "2b", 0, 0, 0], ["Er", "2c", "1/3", "2/3", 0.25], ["Mg", "2d", "2/3", "1/3", 0.25], ["Br", "12i", 0.0092, 0.3784, 0.6373]], "relaxed_in": "r²SCAN+rVV10", "starting_structure": "a calculated one from the Alexandria database"}, "ground_state": {"method": "r²SCAN+rVV10", "program": "our DFT code", "energy_above_hull_meV_per_atom": 25, "magnetic_order_without_4f_moments": "none"}, "notes_on_the_results": {"notes": ["Part of Tl 6p lies far down, among the s bands, which pull its lower mark down to −14.1 eV, and can pull its centre too, which comes out at −4.62 eV, so neither is given as a value.", "Part of Er 5d lies far down, among the s bands, which pull its lower mark down to −14.0 eV, and can pull its centre too, which comes out at −3.61 eV, so neither is given as a value.", "The remaining notes are on the crystal's structure and ground state.", "The ground state's band edges weren't searched for again with spin–orbit coupling, so its gap with that may be too wide."]}, "run_times": {"this_property": ["Our DFT code, r²SCAN+rVV10 single point with density of states (18 atoms, 48 k-points, 324-point k-mesh for the density of states): 29 s on 16 vCPUs (Intel Xeon)."]}}